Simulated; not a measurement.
{"formula": "NaAgZnCl4", "space_group": "Imma", "property": "refractive index and optical absorption", "method": {"name": "r²SCAN by independent particles, moved to HSE06's gap, without excitons, local fields, phonons or spin–orbit coupling", "program": "dft", "known_error": "In our tests on 54 crystals with direct gaps over 1.2 eV, it missed the refractive index measured below the gap by 3% on average, while Abbe numbers were about a quarter too high, and absorption near the edge was often only half the measured."}, "notes": ["The onsets share the error of HSE06's gap. In our tests on 80 compounds of Cu or Ag, HSE06 missed the measured gap by 0.35 eV on average, and was usually too narrow.", "The remaining notes are on the crystal's structure and ground state.", "r²SCAN puts Cu's and Ag's filled d levels too high, so such a compound's gap is typically 1 to 2 eV too narrow, and can close."], "structure": {"cell": {"a": 7.669, "b": 7.771, "c": 10.859}, "sites": [["Na", "4a", 0, 0, 0], ["Ag", "4c", 0.25, 0.25, 0.25], ["Zn", "4e", 0, 0.25, 0.6233], ["Cl", "8h", 0, 0.0085, 0.744], ["Cl", "8i", 0.2435, 0.25, 0.5017]], "relaxed_in": "r²SCAN", "starting_structure": "a calculated one from the Alexandria database"}, "values": {"refractive_index_at_long_wavelengths": 1.77, "electronic_permittivity": 3.14, "refractive_index_at_589_nm": 1.8, "refractive_index_at_589_nm_by_polarisation": {"along a": 1.79, "along b": 1.81, "along c": 1.8}, "birefringence_at_long_wavelengths": 0.021, "birefringence_at_589_nm": 0.026, "abbe_number": 36, "onset_of_direct_absorption_at_1_per_μm_eV": 4.61, "onset_above_band_gap_eV": 0.76, "onset_of_direct_absorption_at_10_per_μm_eV": 5.29, "direct_absorption_at_589_nm_per_μm": 0, "efficiency_of_an_ideal_solar_cell_0.5_μm_thick_by_direct_absorption_percent": 0.0}, "ground_state": {"method": "r²SCAN", "program": "dft", "energy_above_hull_meV_per_atom": 14, "magnetic_order": "none"}, "notes_on_the_results": {"notes": ["Every transition is moved up by 1.01 eV, which makes the least direct gap 3.85 eV, as in HSE06. That is also its band gap.", "The transition across r²SCAN's least direct gap, at Γ, is forbidden or nearly so: its Kane energy 2|p|²/m is under 0.01 eV. The first transition at that point whose mean Kane energy is 1 eV or more lies 1.14 eV higher.", "Direct absorption that is under 1 per μm, but can still matter in a thick piece, begins at the least direct gap of 3.85 eV.", "Some polarisation reaches 1 per μm at 4.45 eV, and at 4.76 eV all of them do, a spread of 0.31 eV. By axis, it is first reached at 4.74 eV along a, 4.45 eV along b and 4.76 eV along c.", "Up to 11 eV, the mean ε₂, smoothed by 0.1 eV, has peaks of 1.4 at 5.8 eV, 3.3 at 8.0 eV and 3.3 at 9.3 eV."]}, "run_times": {"this_property": ["HSE06 single point with band energies (14 atoms, 3×3×3 k-mesh, bands at 6 k-points): 26 s on 16 vCPUs (Intel Xeon).", "r²SCAN single point with independent-particle optics (14 atoms, 72 k-points, 36-point k-mesh for the optics, 129 bands, k·p interpolation between the k-points): 65 s on 4 vCPUs (Intel Xeon).", "r²SCAN single point with independent-particle optics (14 atoms, 72 k-points, 1 k-point for the optics, 28 empty bands): 10 s on 4 vCPUs (AMD EPYC).", "Together these used 12 vCPU-minutes."]}}